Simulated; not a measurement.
{"formula": "CoNi5", "space_group": "P4/mmm", "property": "surface energy and work function", "of": {"face": "(0 0 1)", "terminations": ["Ni, with Ni at 1.74 Å, Ni at 3.48 Å, Ni at 5.24 Å and Co at 7.01 Å beneath it as cut", "Ni, with Co at 1.76 Å beneath it as cut"]}, "method": {"name": "r²SCAN on a slab", "program": "dft", "known_error": "In our r²SCAN tests on four faces of Fe and Ni, work functions were 0.25 to 1.0 eV too low, and Fe's mean surface energy matched measurement; other magnets' are untested."}, "notes": ["The slab was started in the crystal's magnetic order, and no other was tried at the face.", "The surface stress is rough: in our test on one face of a metal, it went from 0.8 to 1.9 N/m with the mesh and the thickness.", "The moments are sizes, for each element's outermost atoms, however deep those lie. Each is within a sphere whose radius is about 0.4 of its atom's shortest bond, so a change in that bond at the face changes the value by that alone.", "The cut breaks 66.6 Ni–Ni (2.47 Å) bonds per nm², for the two new faces together.", "The slab's two sides differ, so its energy and stress are their means, and any pair of numbers is in the order of the terminations.", "The slab is bare and stoichiometric. A learned potential (PET-OMat) chose its cut and starting positions, from which r²SCAN relaxed it, with its middle held. A reconstruction may have been missed, and no other thickness was tried.", "The remaining notes are on the crystal's structure and ground state.", "r²SCAN puts the magnetic metals Cr, Fe and Co too low in energy beside many of their compounds, so one that has been made can seem unstable, most of all where that element is among its competing phases.", "r²SCAN can give a metal moments that are too large, or that the real one lacks, and can choose the wrong order."], "structure": {"cell": {"a": 2.45, "c": 10.532}, "sites": [["Co", "1a", 0, 0, 0], ["Ni", "1d", 0.5, 0.5, 0.5], ["Ni", "2g", 0, 0, 0.3349], ["Ni", "2h", 0.5, 0.5, 0.1672]], "relaxed_in": "r²SCAN", "starting_structure": "a calculated one from the Alexandria database", "slab": {"atoms": 6, "thickness_A": 10.5, "surface_cell": {"a": 2.45, "b": 2.45, "gamma": 90.0}}}, "values": {"mean_surface_energy_J_per_m2": 2.53, "work_function_eV": [4.99, 4.58], "mean_tensile_surface_stress_averaged_over_directions_N_per_m": 1.5, "outer_atoms_move_out_from_slab_middle_A": [{"Ni": -0.04}, {"Ni": -0.08}], "moment_within_spheres_of_topmost_atoms_μB": [{"Ni": 0.86, "Co": 2.02}, {"Ni": 0.83, "Co": 2.02}], "their_moment_within_spheres_in_the_crystal_μB": [{"Ni": 0.78, "Co": 2.0}, {"Ni": 0.78, "Co": 2.0}]}, "ground_state": {"method": "r²SCAN", "program": "dft", "energy_above_hull_meV_per_atom": 7, "magnetic_order": "ferromagnetic"}, "notes_on_the_results": {"notes": ["Another cut of this face gives 2.6 J/m², as the mean of its two sides."]}, "run_times": {"this_property": ["The learned potential PET-OMat, first guess at the structure, which DFT may not use (6 atoms): 12 s on 4 vCPUs (AMD EPYC).", "The learned potential PET-OMat, screening and relaxations of candidate slabs, 3 runs (at most 96 atoms): from 21 s (1 face) to 2.8 min (14 faces) on 16 vCPUs (AMD EPYC), summing to 4.2 min.", "r²SCAN relaxation in a fixed cell, 4 runs (spin-polarised, cell with vacuum): from 86 s (36 atoms, 45 k-points, 4 steps) to 4.7 min (60 atoms, 30 k-points, 5 steps) on 16 vCPUs (AMD EPYC), summing to 12 min.", "r²SCAN relaxation in a fixed cell, 2 runs (6 atoms, 225 k-points, spin-polarised, cell with vacuum, 4 steps): 35 to 37 s each on 4 vCPUs.", "r²SCAN single point, 8 runs (spin-polarised): from 14 s (6 atoms, 3,703 k-points) to 4.5 min (60 atoms, 69 k-points, cell with vacuum) on 16 vCPUs (AMD EPYC), summing to 16 min.", "r²SCAN single point, 2 runs (6 atoms, 529 k-points, spin-polarised, cell with vacuum): 43 to 50 s each on 4 vCPUs.", "Together these used 8.8 vCPU-hours.", "These runs were for 6 cuts of its faces together."]}}